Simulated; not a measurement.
{"formula": "Sc3Mg6Ag", "space_group": "P2_1/m", "property": "plasma frequency and Fermi velocity", "method": {"name": "r²SCAN", "program": "The DFT code and BoltzTraP2 26.3.1", "known_error": "In our tests on 28 metals, its plasma frequencies missed the measured ones by 13% in the median and were mostly too high, most of all in the magnets Fe and FeSn, at 1.7 and 2.6 times the measured."}, "notes": ["BoltzTraP2 interpolated the bands from 7144 irreducible k-points. The sums over the Fermi surface are at 300 K, without spin–orbit coupling. The plasma frequency is Drude's, unscreened. All electrons are taken to have one mean free path λ, which isn't calculated. Correlations that make electrons heavier are left out.", "These are the figures of the magnetic order that is given, and can change much with that order.", "The remaining notes are on the crystal's structure and ground state.", "r²SCAN can give a metal moments that are too large, or that the real one lacks, and can choose the wrong order."], "values": {"plasma_frequency_eV": 2.78, "rms_fermi_velocity_1e5_m_per_s": 3.48, "resistivity_times_mean_free_path_1e-16_ohm_m2": 24.0, "lowest_plasma_frequency_eV": 2.53, "highest_plasma_frequency_eV": 3.07, "resistivity_times_mean_free_path_along_best_axis_1e-16_ohm_m2": 19.9, "resistivity_times_mean_free_path_along_worst_axis_1e-16_ohm_m2": 29.2, "spin_polarisation_of_current_percent": 1}, "structure": {"cell": {"a": 8.778, "b": 4.917, "c": 10.544, "beta": 104.16}, "sites": [["Sc", "2e", 0.0411, 0.25, 0.4002], ["Sc", "2e", 0.2462, 0.25, 0.0107], ["Sc", "2e", 0.8605, 0.25, 0.7931], ["Mg", "2e", 0.1773, 0.25, 0.7033], ["Mg", "2e", 0.3653, 0.25, 0.3218], ["Mg", "2e", 0.5487, 0.25, 0.8853], ["Mg", "2e", 0.6432, 0.25, 0.1848], ["Mg", "2e", 0.721, 0.25, 0.4903], ["Mg", "2e", 0.9395, 0.25, 0.0967], ["Ag", "2e", 0.4531, 0.25, 0.6059]], "relaxed_in": "r²SCAN", "starting_structure": "a calculated one from the Alexandria database"}, "ground_state": {"method": "r²SCAN", "program": "dft", "energy_above_hull_meV_per_atom": 33, "magnetic_order": "ferromagnetic"}, "notes_on_the_results": {"notes": ["The plasma frequency is 3.07 eV along b, 2.71 at 6° from a and 2.53 at 6° from the normal to the ab plane, with a root mean square of 2.78.", "The resistivity times λ is 19.9 × 10⁻¹⁶ Ω m² along b, 24.6 at 5° from a and 29.2 at 5° from the normal to the ab plane, with a harmonic mean of 24.0.", "The mean plasma frequency is 1.97 eV for the majority spin and 1.95 eV for the minority spin, which add in squares. In these sums the two spins have 0.33 and 0.21 states per eV and atom, with root-mean-square velocities of 3.18 and 3.91 × 10⁵ m/s. With one relaxation time, the current's spin polarisation is 1%, in favour of the majority spin."]}, "run_times": {"this_property": ["r²SCAN single point with band energies, 28 runs (20 atoms, 240 k-points, spin-polarised): from 62 s (bands at 52 k-points) to 2.9 min (bands at 549 k-points) on 16 vCPUs (AMD EPYC), summing to 54 min.", "BoltzTraP2, band interpolation and Boltzmann transport, 5 runs (20 atoms): from 4 s (25 bands, 363 irreducible k-points) to 34 s (25 bands, 2,600 irreducible k-points) on 4 vCPUs (AMD EPYC), summing to 58 s.", "BoltzTraP2, band interpolation and Boltzmann transport (20 atoms, 25 bands, 7,144 irreducible k-points): 2.5 min on 32 vCPUs (Intel Xeon).", "Together these used 16 vCPU-hours."]}}